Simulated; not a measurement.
{"formula": "ZrTi3N4", "space_group": "Cmmm", "property": "phonon-limited electrical resistivity", "method": {"name": "Harmonic phonons and their coupling to the electrons by linear response in r²SCAN, without spin–orbit coupling, and then the Boltzmann equation, whose result our own script scales to the converged plasma energy", "program": "dft", "known_error": "In our tests it gave 0.35 to 1.6 times the measured resistivities of 37 compounds, and typically 0.85 times."}, "notes": ["Zr and Ti are ordered here on sites with like surroundings, over which a real sample may mix them at random. The resistivity is the ordered model's. Scattering by disorder is left out, and can far outweigh the phonons', so the disordered alloy's may be many times higher.", "The mesh of phonons stands for a supercell 12 Å wide. The electrons' smearing of 0.4 eV, with which the phonons were calculated, can hide a weak charge-density wave. For the sums over the Fermi surface, the phonons and their coupling were interpolated onto a much denser mesh.", "The resistivity that is given without an axis is the inverse of the conductivity's mean over directions, the mean free path is a mean too, and the plasma energy a root mean square.", "In our tests on 20 superconductors, λ in r²SCAN was typically 1.5 times the value inferred from experiment."], "values": {"resistivity_300K_microohm_cm": 21, "resistivity_by_axis_300K_microohm_cm": {"a": 21, "b": 20, "c": 22}, "resistivity_rise_300K_percent_per_K": 0.42, "resistivity_77K_microohm_cm": 1.9, "resistivity_of_8nm_wire_along_best_of_three_axes_300K_microohm_cm": 25, "current_weighted_mean_free_path_300K_nm": 3.4, "drude_lifetime_300K_fs": 4.5, "electronic_thermal_conductivity_by_wiedemann_franz_300K_W_per_m_K": 35, "plasma_energy_eV": 7.2, "plasma_energy_by_axis_eV": {"a": 7.3, "b": 7.2, "c": 7.1}, "root_mean_square_fermi_speed_1e6_m_per_s": 0.71, "states_of_both_spins_at_fermi_level_per_eV_per_atom": 0.41, "electron_phonon_coupling_lambda": 0.82, "transport_electron_phonon_coupling": 1.08, "phonon_energy_below_which_half_of_the_transport_coupling_lies_meV": 26, "phonon_energy_below_which_half_of_the_resistivity_at_77K_lies_meV": 20}, "structure": {"cell": {"a": 6.127, "b": 8.66, "c": 3.066}, "sites": [["Zr", "2a", 0, 0, 0], ["Ti", "2b", 0.5, 0, 0], ["Ti", "4f", 0.25, 0.25, 0.5], ["N", "4h", 0.2618, 0, 0.5], ["N", "4i", 0, 0.2559, 0]], "relaxed_in": "r²SCAN", "starting_structure": "a calculated one from the Alexandria database"}, "ground_state": {"method": "r²SCAN", "program": "dft", "energy_above_hull_meV_per_atom": 53, "magnetic_order": "none"}, "notes_on_the_results": {"notes": ["In μΩ cm, the resistivity is 1207 times the transport coupling, λ_tr, over the square of the plasma energy in eV, times 0.86 for how fully 300 K excites the phonons, and times 0.97 for the rest: the current favours the states that scatter least, and the bands change within kT of the Fermi level. The rise with temperature and the value at 77 K are by Ziman's formula, which at 77 K lay 10 to 80% above the full Boltzmann equation in our tests.", "The wire is a square one along b, the best of three directions at right angles, whose walls scatter every electron diffusely. Wires in other directions may differ: in our two tests on cubic metals, they gave up to 7% more in NiAl, and about twice as much in ReO₃.", "The mean free path isn't scaled to the converged plasma energy, and its convergence with the mesh for the Fermi surface wasn't checked. With an eighth of the points on the mesh for the Fermi surface, the resistivity comes out 3% lower, and changes by up to 3% along single directions, and the wire's differs by 3%. The full mesh's density of states is within 3% of the converged one. The phonons' own mesh wasn't refined."]}, "run_times": {"this_property": ["r²SCAN single point, 2 runs (8 atoms): 6 s (120 k-points) and 26 s (1,024 k-points) on 4 vCPUs (Intel Xeon).", "r²SCAN relaxation (8 atoms, 432 k-points, 4 steps): 34 s on 4 vCPUs (AMD EPYC 7R43).", "r²SCAN DFPT electron–phonon coupling with its ground state, Boltzmann resistivity and Eliashberg equations (8 atoms, 432 k-points, 16-point q-mesh, 5,488-point fine k- and q-mesh): 19 min on 60 vCPUs (Intel Xeon).", "Together these used 19 vCPU-hours."]}}